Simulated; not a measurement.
{"formula": "TiCuSn", "space_group": "P6_3mc", "property": "Bader charges", "method": {"name": "r²SCAN, with Bader's analysis of the density", "program": "our DFT code", "known_error": "In our tests on over 100 crystals, our DFT code's and VASP's mean charges of an element differed by 0.01 e in the median, and by about 0.3 e at most, in perchlorates, where our DFT code's match a calculation with all the electrons."}, "notes": ["A Bader charge is not an oxidation state: in a salt it's usually smaller, and in an alloy it also counts how the atoms share the space.", "Our own script averages the atoms' charges, and gives any maximum of the density on a bond between two like atoms of a non-metal or metalloid to those atoms.", "Electrons between the atoms, as in an electride, count as an atom's unless the density has a maximum there.", "The values leave out spin–orbit coupling."], "caution": "The crystal's structure or ground state is in some doubt; see the notes after the results.", "values": {"mean_charges_e": {"Ti": 1.17, "Cu": -0.56, "Sn": -0.6}, "mean_basin_volumes_Å3": {"Ti": 12.1, "Cu": 15.4, "Sn": 22.9}}, "structure": {"cell": {"a": 4.367, "c": 6.1}, "sites": [["Ti", "2a", 0, 0, 0], ["Cu", "2b", "1/3", "2/3", 0.2004], ["Sn", "2b", "1/3", "2/3", 0.7567]], "relaxed_in": "r²SCAN", "starting_structure": "a calculated one from the Materials Project"}, "ground_state": {"method": "r²SCAN", "program": "our DFT code", "energy_above_hull_meV_per_atom": 8, "magnetic_order": "antiferromagnetic", "kind_of_order_is_decided_in_this_method": false}, "notes_on_the_results": {"notes": ["The remaining notes are on the crystal's structure and ground state.", "The magnetic order is undecided, since the lowest states are too close to rank with confidence. Only some starts reach its moments, and DFT often gives such a metal moments that the real one lacks, so this one's may not be real."]}, "run_times": {"this_property": ["Our DFT code, r²SCAN single point with Bader charges (12 atoms, 576 k-points, spin-polarised): 1.8 min on 16 vCPUs (AMD EPYC)."]}}